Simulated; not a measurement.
{"formula": "Th2Al7", "space_group": "Pbam", "property": "relaxed structure and formation energy", "method": {"name": "r²SCAN", "program": "our DFT code", "known_error": "On alloys and other crystals with few anions or none in our tests, it missed measured formation enthalpies by 0.05 eV per atom and volumes by 1.5% on average. Its competing phases and elements may have used one too. Put on one zero, their energies agreed within 0.13 meV per atom in nine of ten, but about one magnetic run in fifty ended in another state."}, "notes": ["A learned potential took the relaxation's first steps, and DFT finished it. No distortion of lower symmetry was looked for, except any that an order of spins or orbitals brings, so the crystal may be unstable against one.", "The values with spin–orbit coupling rest on a further run, with no atom moved. All the others leave it out. In our tests on ThN and ThTe, the coupling raised the formation energy by 0.01 eV per atom in our DFT code, but by 0.06 and 0.03 in VASP.", "The hull is built from a list of measured and predicted phases of these elements, in the same method. Most of those were relaxed by a learned potential and then loosely by DFT, which in a few left the potential's cell as it was.", "In our tests the cohesive energies of Th to Cm missed by up to 1 eV per atom.", "The states at the Fermi level are averaged over about 0.1 eV.", "A label such as Al1 counts that element's sites, in the structure's order.", "The formation energy is relative to fcc Th and fcc Al.", "Our list of phases has no other structure of this formula, so none was compared.", "Thorium has no stable isotope, so this crystal is radioactive."], "values": {"formation_energy_eV_per_atom": -0.361, "energy_above_hull_meV_per_atom": 20, "cohesive_energy_eV_per_atom": 4.48, "band_gap_eV": 0.0, "states_at_fermi_level_per_eV_per_atom": 0.38, "unenhanced_sommerfeld_coefficient_mJ_per_K2_per_mol_of_atoms": 0.9, "density_g_per_cm3": 5.83, "volume_Å3_per_atom": 20.67, "magnetic_order": "none", "formation_energy_with_spin_orbit_eV_per_atom": -0.365, "band_gap_with_spin_orbit_eV": 0.0, "states_at_fermi_level_with_spin_orbit_per_eV_per_atom": 0.38, "dimensions_of_bonding": 3, "is_polar": false, "nearest_neighbours_Å": {"Al–Al": 2.64, "Th–Al": 3.26}, "neighbours": {"Th": "14 Al at 3.26 to 3.38 Å and 3 Th (2 at 3.76 and 1 at 3.77 Å)", "Al1": "6 Al (4 at 2.73 and 2 at 2.92 Å) and 4 Th at 3.35 Å", "Al2": "7 Al at 2.72 to 2.93 Å and 4 Th (2 at 3.32 and 2 at 3.38 Å)", "Al3": "6 Al at 2.64 to 2.89 Å and 4 Th at 3.26 to 3.30 Å"}, "lowest_mixture_of_other_formulas": [{"formula": "ThAl3", "space_group": "P6_3/mmc", "share_of_atoms": 0.889, "formation_energy_eV_per_atom": -0.429, "structure_is_from": "the Materials Project"}, {"formula": "Al", "share_of_atoms": 0.111}], "energy_above_that_mixture_meV_per_atom": 20}, "structure": {"cell": {"a": 5.863, "b": 11.468, "c": 5.534}, "sites": [["Th", "4g", 0.1446, 0.147, 0], ["Al", "2b", 0, 0, 0.5], ["Al", "4h", 0.0941, 0.7499, 0.5], ["Al", "8i", 0.1481, 0.4087, 0.2388]], "relaxed_in": "r²SCAN", "before_relaxation": {"source": "a calculated one from the Materials Project", "space_group": "Pbam", "cell": {"a": 5.853, "b": 11.452, "c": 5.537}, "sites": [["Th", "4g", 0.1439, 0.1468, 0], ["Al", "2b", 0, 0, 0.5], ["Al", "4h", 0.0959, 0.7497, 0.5], ["Al", "8i", 0.1477, 0.4086, 0.2384]]}}, "notes_on_the_results": {"notes": ["The relaxed crystal is itself among the listed phases, one from the Materials Project, and the Materials Project or the COD lists a sample in its space group.", "No lower state came from starting with parallel or opposed spins."]}, "run_times": {"relaxation_and_ground_state": ["Our DFT code, r²SCAN single point, 3 runs (18 atoms): from 10 s (108 k-points, light settings) to 17 s (24 k-points, spin-polarised) on 4 vCPUs (AMD EPYC), summing to 42 s.", "Our DFT code, r²SCAN single point, 8 runs: from 8 s (18 atoms, 100 k-points, spin-polarised, light settings) to 16 s (18 atoms, 252 k-points) on 16 vCPUs (AMD EPYC), summing to 95 s.", "Our DFT code, r²SCAN relaxation, 2 runs (18 atoms): 10 s (120 k-points, 5 steps) and 19 s (252 k-points, 4 steps) on 16 vCPUs (AMD EPYC).", "Our DFT code, r²SCAN single point with band energies (18 atoms, 144 k-points, bands at 133 k-points): 17 s on 16 vCPUs (AMD EPYC).", "Our DFT code, r²SCAN single point with density of states (18 atoms, 64 k-points, 512-point k-mesh for the density of states): 16 s on 16 vCPUs (AMD EPYC).", "Our DFT code, r²SCAN+SOC single point with density of states (18 atoms, 64 k-points, 512-point k-mesh for the density of states): 45 s on 16 vCPUs (AMD EPYC).", "Together these used 57 vCPU-minutes."]}}